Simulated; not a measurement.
{"step": "AlH3(N(CH3)3)* → AlH3* + N(CH3)3*", "face": "Al₃Sc(111)", "about": "Part of a network of reactions for the thermal atomic layer deposition of Al3Sc on itself. The slab was cut from the crystal at rev-vdW-DF2's lattice (a = 4.094 Å), and is 7.3 Å thick, with its lowest 50% of atoms held and Al and Sc outermost. In rev-vdW-DF2 it had the lowest surface energy of 9 endings of 5 low-index faces that aren't polar, each in its smallest cell, at chemical potentials midway between those of the film's equilibria with its two neighbouring solids. In rev-vdW-DF2's tests of this slab with Cl, CO and an adatom, a finer k-mesh than the energies' moved an energy of adsorption by up to 0.03 eV (2.3%), a wider cell (where the site was the same) by 0.04 eV (2.8%), and more held layers by 0.11 eV (7.6%), where the percentages are of those energies' mean size.", "method": "Plane-wave PAW DFT in our DFT code. rev-vdW-DF2 made the structures and vibrations, from starts that learned potentials proposed, and r²SCAN+rVV10, optB88-vdW and RPBE are single points on those structures. optB88-vdW is close kin to rev-vdW-DF2, so their agreement shows little, and RPBE has no dispersion, so it binds large fragments too weakly. A star marks what is adsorbed. Each fragment is alone in its cell on a clean face, where a film that grows is crowded and rough. Energies are electronic, with no zero-point energy unless they say so. The slab is Al48Sc16, with its lowest 32 atoms held, in a cell of 1.16 nm² by 27.5 Å, with a dipole correction. Its k-mesh is 2×2 shifted for structures and 3×3 shifted for energies, which are extrapolated from a Gaussian smearing of 0.2 eV. Each energy had a search for lower electronic states. rev-vdW-DF2's also tested for a magnet, and the other methods have spin only where it found one. Wavenumbers are with the slab held still, so by the reduced mass the stretch of a bond to one of its atoms is too low, by up to about half where that atom is much the lighter. Reactants and products are each at their lowest found, and apart, from runs that aren't among those timed here. For a metal complex that any cycle doses, a whole silane, H2, O2, O3 and N2O, that is only among the forms in which it lands from the gas. Free molecules and solids were relaxed in rev-vdW-DF2 too, in cells and meshes of their own, and each method has one cutoff for them and the slab. Atoms count as bonded within 1.22 times the sum of their covalent radii plus 0.1 Å, and hollows of different stacking aren't told apart.", "search": "The learned potential PET-MAD began 18 scans and 40 guesses with the bonds half made, and refined the lowest, which it also tried at 24 other places. Another learned potential climbed from 32 copies of the lowest tops. DFT tried 4 of the lowest paths, and a lower one may exist. Moves between sites and conformers are taken to be faster than the step. One calculator jumped between all these structures, which is the likely cause of any warning on its trajectory's energy.", "known_errors": ["Against 15 barriers of small molecules on Ru, Rh, Ir and NiAl, derived from measurements (three are those of functionals that match molecular beams, one of them RPBE), the mean absolute error was 0.41 eV (46% of the mean size) in rev-vdW-DF2, 0.50 (55%) in r²SCAN+rVV10, 0.35 (39%) in optB88-vdW and 0.16 (18%) in RPBE. On average rev-vdW-DF2 put the 7 from the gas 0.56 eV (77%) too low, the 5 splittings on the surface 0.29 eV (31%) too low and the 3 recombinations 0.28 eV (22%) too high. In rev-vdW-DF2, 29 differences between them of over 0.2 eV (0.87 on average) were 58% off, and 86% had the right sign. So rev-vdW-DF2 missed our pass mark (0.2 eV and 25%, with differences under 50% off and 85% right in sign). RPBE met it. Trends between faces are barely tested. No measured case had a halogen, a precursor or a large ligand, or was on Mo or a silicide.", "In all 26 whole reactions that were checked against tabulated enthalpies (of metal halides, carbonyls and RuO₄), all four methods put the way from the gaseous precursor to the film too far uphill, by a mean 1.6 to 1.9 eV a molecule (47% to 57% of the mean size). Their spread doesn't show this error, and how it's shared among the steps is unknown.", "A random 162 steps were searched again on PET-MAD alone, about three times as hard and from another seed. In rev-vdW-DF2 its top was over 0.1 eV lower (about 14% of a typical barrier) in 24, and that much higher in 11. Only 10 of the lower ones were converged saddles that lead to the products, and those were at most 0.5 eV lower.", "As a test of the program alone, VASP made r²SCAN+rVV10 single points on the same structures for 1099 steps of smaller fragments without spin. Its barriers differed from our DFT code's by a mean 0.004 eV (0.6% of their mean size), and by at most 0.03."], "outcome": "The top is a saddle that was converged on DFT's forces, with a negative curvature along its mode. DFT relaxations from its two sides gave the structures before and after it. Those could stop at 0.05 eV/Å, so either may be a shelf and no true minimum.", "top_above_the_reactants_eV": {"rev-vdW-DF2": 0.65, "r²SCAN+rVV10": 0.76, "optB88-vdW": 0.63, "RPBE": 0.52, "range": "0.24 eV, 38% of their mean size (0.13 eV without RPBE)"}, "top_above_the_free_molecule_eV": {"rev-vdW-DF2": -0.85, "r²SCAN+rVV10": -0.86, "optB88-vdW": -0.87, "RPBE": -0.18, "range": "0.69 eV, 100% of their mean size (0.02 eV without RPBE)", "signs": "agree"}, "reaction_energy_eV": {"rev-vdW-DF2": -0.04, "r²SCAN+rVV10": -0.02, "optB88-vdW": -0.02, "RPBE": 0.14, "range": "0.18 eV, of values near zero (0.02 eV without RPBE)", "signs": "differ, but only by RPBE's"}, "rates": {"about": "By transition-state theory, at kT/h over the highest in free energy of the top and the two sides, with no tunnelling, diffusion or count of equivalent paths. Where two fragments meet, a constant is per site, and is to be multiplied by both coverages. The adsorbate's atoms vibrate harmonically on a rigid slab, with imaginary modes and those under 50 cm⁻¹ raised to that, which understates the entropy of what is loosely bound.", "°C": [200, 300, 400], "forward": {"rev-vdW-DF2_zero_point_change_to_the_top_eV": -0.07, "rev-vdW-DF2_prefactor_over_the_top_at_300_°C_per_s": "1.8e+13", "log10_rate_constant_per_s": {"rev-vdW-DF2": [7.0, 8.2, 9.0], "r²SCAN+rVV10": [5.9, 7.2, 8.2], "optB88-vdW": [7.3, 8.4, 9.2], "RPBE": [8.5, 9.4, 10.0], "range": [2.6, 2.2, 1.8], "range_without_RPBE": [1.4, 1.2, 1.0]}}, "backward": {"rev-vdW-DF2_zero_point_change_to_the_top_eV": -0.01, "rev-vdW-DF2_prefactor_over_the_top_at_300_°C_per_s": "1.1e+13", "log10_rate_constant_per_s": {"rev-vdW-DF2": [5.7, 7.0, 7.9], "r²SCAN+rVV10": [4.8, 6.3, 7.3], "optB88-vdW": [6.2, 7.4, 8.3], "RPBE": [9.0, 9.8, 10.3], "range": [4.2, 3.5, 3.0], "range_without_RPBE": [1.4, 1.1, 1.0]}}, "from_the_gas": {"about": "Of an ideal gas that is trapped at every collision, and then either leaves or takes this step, on 15 sites a nm².", "collisions_per_site_and_s_at_10_Pa": [8600.0, 7800.0, 7200.0], "log10_chance_per_collision": {"rev-vdW-DF2": [0.0, 0.0, 0.0], "r²SCAN+rVV10": [0.0, 0.0, 0.0], "optB88-vdW": [0.0, 0.0, 0.0], "RPBE": [-1.9, -2.1, -2.3], "range": [1.9, 2.1, 2.3], "range_without_RPBE": [0.0, 0.0, 0.0]}}}, "in_rev-vdW-DF2": {"apart": {"AlH3(N(CH3)3)*": "Al to 2 Al and 1 Sc; H to 1 Sc; H to 1 Al", "AlH3*": "Al to 2 Al and 1 Sc; H to 1 Sc; H to 1 Al and 1 Sc", "N(CH3)3*": "N to 1 Sc"}, "along_the_path": {"before": {"eV_against_the_top_on_the_structures_mesh": -0.65, "parting_Al1–N6_Å": 2.1, "bonded": "Al to 2 Al and 1 Sc; H to 1 Al; H to 1 Sc"}, "top": {"eV_against_the_top_on_the_structures_mesh": 0.0, "parting_Al1–N6_Å": 3.5, "bonded": "Al to 2 Al and 1 Sc; H to 1 Al; H to 1 Sc"}, "after": {"eV_against_the_top_on_the_structures_mesh": -0.25, "parting_Al1–N6_Å": 4.28, "bonded": "Al to 2 Al and 1 Sc; N to 1 Al; H to 1 Al; H to 1 Sc"}}, "at_the_top": {"bonds_to_the_slab_Å": {"Al1–Al(s)": [2.71, 2.76], "Al1–Sc(s)": [2.81], "H15–Al(s)": [1.77], "H17–Sc(s)": [2.03]}, "own_bonds_Å": {"C2–N6": 1.46, "N6–C7": 1.46, "N6–C11": 1.46, "Al1–H15": 1.75, "Al1–H16": 1.59, "Al1–H17": 1.67}, "bader_charge_e": -0.65, "bader_charges_e": {"Al1": 1.68, "C2": 0.33, "N6": -0.96, "C7": 0.32, "C11": 0.33}, "work_function_eV": {"clean": 4.43, "with_it": 4.25}, "d_band_centre_of_the_bonded_atoms_when_clean_eV": 1.95, "largest_move_of_a_slab_atom_Å": 0.09, "wavenumbers_cm-1": "46i 26 46 65 84 88 126 158 247 260 277 286 375 384 413 418 429 510 532 817 1024 1025 1035 1075 1079 1085 1163 1166 1247 1253 1256 1383 1391 1420 1427 1427 1429 1445 1450 1456 1528 1869 2813 2819 2831 2925 2964 2969 2980 3009 3019", "structure_Å": "Al1 0.00 0.00 2.09; C2 2.69 -0.01 4.71; H3 3.10 0.93 4.33; H4 1.61 0.13 4.89; H5 3.18 -0.24 5.68; N6 2.89 -1.08 3.74; C7 4.32 -1.26 3.48; H8 4.87 -1.55 4.40; H9 4.46 -2.06 2.74; H10 4.75 -0.33 3.09; C11 2.28 -2.33 4.18; H12 2.74 -2.71 5.12; H13 2.41 -3.09 3.40; H14 1.21 -2.18 4.35; H15 1.50 0.84 1.79; H16 -0.49 0.47 3.53; H17 0.21 -1.63 1.81; Sc(s) -0.04 -1.62 -0.20; Al(s) 1.46 0.96 0.02; Al(s) -1.49 0.91 -0.04"}}, "doubts": ["Some of these results are doubtful; see the notes after them."], "notes_on_the_results": {"doubts": ["On PET-MAD the molecule broke as it landed in 14 of 112 tries, so it probably also has a faster way to split than this one."]}, "run_times": ["a search for a fragment's poses with the learned potential PET-MAD (81 atoms): 1,122 s on 16 vCPUs (AMD EPYC).", "a search for a step's saddles with the learned potential PET-MAD (81 atoms): 1,309 s on 16 vCPUs (AMD EPYC).", "rev-vdW-DF2 search for a saddle and its ends in our DFT code, with the learned potential PET-MAD choosing the steps, 2 runs (81 atoms): 317 to 857 s each on 16 vCPUs (AMD EPYC, Intel Xeon).", "rev-vdW-DF2 relaxation of a slab in our DFT code (64 atoms): 17 s on 16 vCPUs (AMD EPYC).", "rev-vdW-DF2 single point on a slab in our DFT code, with a search for lower electronic states, 3 runs (64 to 81 atoms): 16 to 244 s each on 16 vCPUs (AMD EPYC).", "r²SCAN+rVV10 single point on a slab in our DFT code, with a search for lower electronic states, 2 runs (64 to 81 atoms): 87 to 140 s each on 16 vCPUs (AMD EPYC).", "optB88-vdW single point on a slab in our DFT code, with a search for lower electronic states, 2 runs (64 to 81 atoms): 23 to 35 s each on 16 vCPUs (AMD EPYC).", "RPBE single point on a slab in our DFT code, with a search for lower electronic states, 2 runs (64 to 81 atoms): 19 to 22 s each on 16 vCPUs (AMD EPYC).", "searches for saddles and their ends with a learned potential, and not DFT (81 atoms): 8 s on one shared H100.", "rev-vdW-DF2 force constants of an adsorbate by finite differences in our DFT code, 3 runs (81 atoms): 351 to 463 s each on 16 vCPUs (AMD EPYC)."]}